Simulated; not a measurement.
{"formula": "Ca2PdPt3Sb4", "space_group": "P-4m2", "property": "Bader charges", "method": {"name": "r²SCAN, with Bader's analysis of the density", "program": "our DFT code", "known_error": "In our tests on over 100 crystals, our DFT code's and VASP's mean charges of an element differed by 0.01 e in the median, and by about 0.3 e at most, in perchlorates, where our DFT code's match a calculation with all the electrons."}, "notes": ["Sites are numbered by element in the order of the structure's list, and are given only where an element's atoms differ by 0.05 e or more.", "A Bader charge is not an oxidation state: in a salt it's usually smaller, and in an alloy it also counts how the atoms share the space.", "Our own script averages the atoms' charges, and gives any maximum of the density on a bond between two like atoms of a non-metal or metalloid to those atoms.", "Electrons between the atoms, as in an electride, count as an atom's unless the density has a maximum there.", "The values leave out spin–orbit coupling."], "values": {"mean_charges_e": {"Ca": 1.48, "Pd": -0.56, "Pt": -1.16, "Sb": 0.27}, "charges_of_unlike_sites_e": {"Pt1": -1.02, "Pt2": -1.22, "Sb1": 0.4, "Sb2": 0.4, "Sb3": 0.14}, "mean_basin_volumes_Å3": {"Ca": 15.1, "Pd": 21.4, "Pt": 26.6, "Sb": 23.8}}, "structure": {"cell": {"a": 4.597, "c": 10.727}, "sites": [["Ca", "2g", 0, 0.5, 0.2317], ["Pd", "1a", 0, 0, 0], ["Pt", "1b", 0.5, 0.5, 0], ["Pt", "2g", 0, 0.5, 0.6291], ["Sb", "1c", 0.5, 0.5, 0.5], ["Sb", "1d", 0, 0, 0.5], ["Sb", "2g", 0, 0.5, 0.8705]], "relaxed_in": "r²SCAN", "starting_structure": "a calculated one from the Alexandria database"}, "ground_state": {"method": "r²SCAN", "program": "our DFT code", "energy_above_hull_meV_per_atom": 72, "magnetic_order": "none"}, "run_times": {"this_property": ["Our DFT code, r²SCAN single point with Bader charges (10 atoms, 384 k-points): 45 s on 4 vCPUs (AMD EPYC)."]}}